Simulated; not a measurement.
{"title": "AsH₂C(CH₃)₃(g) → AsHC(CH₃)₃* + H*, at the two atoms of one dimer (bare Ge and bare Sn) on otherwise H-covered Ge(001)-2×1", "sort": "dissociative adsorption", "process": "epitaxy on Ge from the vapour, or its doping, pretreatment or contamination", "equation": "AsH₂C(CH₃)₃(g) → AsHC(CH₃)₃* + H*", "surface": "H-covered Ge(001)-2×1: rows of dimers, eight to a cell. Each dangling bond bears H, except at the reacting site. The site is the two atoms of one dimer (Ge and Sn), which are bare. What it costs to uncover a site isn't counted. In the equation, * marks a group on the surface.", "molecules": ["tert-butylarsine"], "series": [{"series": "dissociative adsorption, as the site's atoms change (reaction: AsH₂C(CH₃)₃(g) → AsHC(CH₃)₃* + H*; crystal: Ge; face: (001)-2×1; cover of the other sites: H; site: the two atoms of one dimer)", "what_changes": "the site's atoms", "here": "at the two atoms of one dimer (bare Ge and bare Sn)"}, {"series": "dissociative adsorption, as the reaction changes (crystal: Ge; face: (001)-2×1; cover of the other sites: H; at the two atoms of one dimer (bare Ge and bare Sn))", "what_changes": "the reaction", "here": "AsH₂C(CH₃)₃(g) → AsHC(CH₃)₃* + H*"}, {"series": "dissociative adsorption, as the cover of the other sites changes (reaction: AsH₂C(CH₃)₃(g) → AsHC(CH₃)₃* + H*; crystal: Ge; face: (001)-2×1; at the two atoms of one dimer (bare Ge and bare Sn))", "what_changes": "the cover of the other sites", "here": "H"}], "method": {"slab": "The slab has 7 atomic layers, and was built at the bulk's r²SCAN+rVV10 lattice constants. Its lowest two layers are held, as is the underside's ending of H. The top's reconstruction and cover were chosen, and weren't tested against others. For this record DFT relaxed all but the 64 held atoms of the slab's 158 (SnGe₁₁₁H₄₆), in a periodic cell of 16.00 by 16.00 Å at 90° (2.56 nm²) that is 27.5 Å high.", "dft": "Plane-wave PAW DFT in our DFT code, with a cutoff of 510 eV (around which the plane waves fade out), the single k-point (0.25, 0.25), Gaussian smearing of 0.02 eV and a dipole correction. Each gas is one molecule in a box, at the same cutoff. Structures were converged on r²SCAN+rVV10's own forces, to 0.03 eV/Å unless a doubt says otherwise, by our optimiser, in which a learned potential only chooses the next point. Each energy is then a single point with a search for lower electronic states, magnetic ones included. The values in HSE06-D3(BJ), rev-vdW-DF2 and RPBE are such single points on r²SCAN+rVV10's structures, and not those methods' own minima or saddles. RPBE has no dispersion term, so can put a state that dispersion binds, as it does a large adsorbed molecule, far too high.", "search": "Paths were searched with the potential PET-MAD (PET-MAD-S 1.6, learned from r²SCAN without spin), with D3(BJ) added. From 2 choices of reacting atoms it relaxed 112 poses with the bonds half made, tried to climb from 16 of them to saddles, and drove the bonds from 10 other starts, and found 24 paths, repeats included. The choices were of these sorts: AsHC(CH₃)₃ goes to the Ge atom and H to the Sn atom; AsHC(CH₃)₃ goes to the Sn atom and H to the Ge atom. 5 of the lowest paths were then tried in DFT. The record gives one that runs downhill from the gas if there is one, and otherwise the lowest, preferring those without side reactions. Each saddle has a negative curvature in DFT, and was followed down on both sides. A lower path, or another reaction altogether, may exist. Any barrier between the gas and the path's start wasn't searched for in DFT.", "clusters": "A value “on a cluster” is the slab's in HSE06-D3(BJ), plus the named method's less HSE06-D3(BJ)'s on C4H23AsGe8Sn, which is cut from each structure around the reacting atoms, with H on its 12 cut bonds. A gas is its own cluster. Those runs are our DFT code's, all-electron and scalar-relativistic, with the functionals in x2c-TZVPPall with added diffuse functions, and with no counterpoise correction. Whatever the cluster leaves out, such as most of a molecule's binding by dispersion, stays the hybrid's. As a test of the cut, the change from r²SCAN+rVV10 to HSE06-D3(BJ) in the barrier differs by 0.05 eV between cluster and slab, or 6% of that value.", "zero_point_terms": "They are harmonic, from the vibrations of 10 atoms at and around the reacting bonds, with all the others held. Each is for r²SCAN+rVV10's own states, and needn't suit a method whose value is between others. None is given for a value whose free molecule isn't wholly among those atoms.", "warnings": "The optimiser's points go through the program's interface for dynamics, which can warn of a trajectory's energy whenever the search jumps to an unrelated structure. A real change of electronic state at a given structure shows against its single point, and is then listed as a doubt."}, "known_errors": ["This sort of step missed our check against measurements. Against 3 measured activation energies of hydrides' and HCl's sticking on Si(001) and Ge(001), with zero-point terms added and the lowest of our mechanisms for each, r²SCAN+rVV10 was off by 0.33 eV on average (98% of their mean size), and too low in each. On the same structures the error was 0.26 eV (77%) in HSE06-D3(BJ), 0.21 eV (62%) in rev-vdW-DF2, 0.19 eV (57%) in RPBE. An apparent activation energy of sticking is only a rough measure of the saddle's energy from the gas.", "In 94 random steps of this kind, a second search with two to four times the tries found a path more than 0.1 eV lower, or one with no barrier, in 6, where barriers averaged 1.0 eV. Six slower ones hadn't ended, and neither search can find a mechanism that wasn't among its routes.", "On our structures, mostly of non-metals, VASP's single points repeated 133 of r²SCAN+rVV10's barriers to 0.008 eV on average (1% of their mean size), and 159 reaction energies to 0.012 eV (1%). A finer k-mesh moved such values by under 0.01 eV on average (under 1%), and by 0.17 eV at most.", "Energies are electronic ones, extrapolated to no smearing, with no zero-point, thermal or entropy terms and no spin–orbit coupling. They hold for this slab and coverage, and the slab's size wasn't varied for this case."], "reacting_bonds": {"site_and_mechanism": "AsHC(CH₃)₃ goes to the Ge atom and H to the Sn atom", "bonds_to_form": ["As159–Ge11", "H173–Sn12"], "bonds_to_break": ["As159–H173"]}, "outcome": "One saddle was found on the path.", "values": [{"quantity": "barrier", "definition": "The energy of the saddle less that of the adsorbed complex. The path itself starts 0.12 eV above the latter, and no barrier between those two was calculated.", "eV": {"r²SCAN+rVV10": 0.8, "HSE06-D3(BJ)": 0.95, "rev-vdW-DF2": 0.82, "RPBE": 0.78, "ωB97M-V on a cluster": 1.23}, "agreement": "The slab's 3 methods with dispersion span 0.15 eV, or 19% of r²SCAN+rVV10's value.", "zero_point_term_to_add_eV": {"r²SCAN+rVV10": -0.09}}, {"quantity": "saddle's energy from the gas", "definition": "The energy of the saddle less that of the reactants apart. It's negative where the saddle lies below the gas's level.", "eV": {"r²SCAN+rVV10": -0.51, "HSE06-D3(BJ)": -0.57, "rev-vdW-DF2": -0.26, "RPBE": 0.52, "ωB97M-V on a cluster": -0.17}, "agreement": "The slab's 3 methods with dispersion agree on the sign, and span 0.31 eV, or 61% of r²SCAN+rVV10's value. RPBE, without dispersion, has the opposite sign to r²SCAN+rVV10."}, {"quantity": "reverse barrier", "definition": "The energy of the saddle less that of the path's end.", "eV": {"r²SCAN+rVV10": 1.14, "HSE06-D3(BJ)": 1.23, "rev-vdW-DF2": 0.98, "RPBE": 0.92, "ωB97M-V on a cluster": 1.62}, "agreement": "The slab's 3 methods with dispersion span 0.25 eV, or 22% of r²SCAN+rVV10's value.", "zero_point_term_to_add_eV": {"r²SCAN+rVV10": -0.05}}, {"quantity": "adsorption energy", "definition": "The energy of the adsorbed complex less that of the reactants apart. It's negative where the gas binds. In that state Ge11–As159 formed already, though none of the step's bonds has parted. Only places near the reacting sites were searched.", "eV": {"r²SCAN+rVV10": -1.31, "HSE06-D3(BJ)": -1.52, "rev-vdW-DF2": -1.08, "RPBE": -0.26, "ωB97M-V on a cluster": -1.4}, "agreement": "The slab's 3 methods with dispersion agree on the sign, and span 0.44 eV, or 34% of r²SCAN+rVV10's value. RPBE, without dispersion, has the same sign as r²SCAN+rVV10."}, {"quantity": "reaction energy", "definition": "The energy of the path's end less that of the reactants apart. It's negative where the step releases energy. The product is the minimum in which this path ends, and may not be the lowest.", "eV": {"r²SCAN+rVV10": -1.65, "HSE06-D3(BJ)": -1.79, "rev-vdW-DF2": -1.24, "RPBE": -0.4, "ωB97M-V on a cluster": -1.79}, "agreement": "The slab's 3 methods with dispersion agree on the sign, and span 0.55 eV, or 33% of r²SCAN+rVV10's value. RPBE, without dispersion, has the same sign as r²SCAN+rVV10."}, {"quantity": "reaction energy to the lowest product found", "definition": "The same equation's energy, to the lowest product of a separate search over sites and conformers, which a learned potential proposed and DFT relaxed. No path to that product was calculated. This case's series take this value. Its route or site, before it relaxed: AsHC(CH₃)₃ goes to the Sn atom and H to the Ge atom. In it Ge11 is bonded to H173, Ge23, Ge27 and Sn12; Sn12 is bonded to As159, Ge28, Ge24 and Ge11; As159 is bonded to H174, C160 and Sn12; H173 is bonded to Ge11.", "eV": {"r²SCAN+rVV10": -1.86, "HSE06-D3(BJ)": -1.98, "rev-vdW-DF2": -1.44, "RPBE": -0.69}, "agreement": "The slab's 3 methods with dispersion agree on the sign, and span 0.54 eV, or 29% of r²SCAN+rVV10's value. RPBE, without dispersion, has the same sign as r²SCAN+rVV10."}], "rate_constants": {"about": "log₁₀ of rates in s⁻¹ over one saddle at one site, by harmonic transition-state theory. Each takes its method's energies, and r²SCAN+rVV10's quantum vibrations of the atoms that the zero-point terms cover, with those under 50 cm⁻¹ raised to that. The spread is that of the methods with dispersion. It isn't the whole error, since tunnelling, other paths, anharmonic motion and the other atoms' entropy are left out. None is given where a barrier is too low for the theory, or from a molecule that the method binds by under 3kT. They haven't been checked against measurements, and aren't rates of growth or etching.", "tables": [{"of": "From the adsorbed complex over the saddle. The molecule can desorb instead, so this doesn't rank gases by how readily they react.", "rates": [{"celsius": 300, "log10_per_second": {"r²SCAN+rVV10": 6.3, "HSE06-D3(BJ)": 5.0, "rev-vdW-DF2": 6.1, "RPBE": 6.5, "ωB97M-V on a cluster": 2.5}, "spread_in_decades": 3.8}, {"celsius": 400, "log10_per_second": {"r²SCAN+rVV10": 7.3, "HSE06-D3(BJ)": 6.1, "rev-vdW-DF2": 7.1, "RPBE": 7.4, "ωB97M-V on a cluster": 4.0}, "spread_in_decades": 3.3}, {"celsius": 500, "log10_per_second": {"r²SCAN+rVV10": 8.0, "HSE06-D3(BJ)": 7.0, "rev-vdW-DF2": 7.8, "RPBE": 8.1, "ωB97M-V on a cluster": 5.1}, "spread_in_decades": 2.9}]}, {"of": "Backwards from the path's end over the saddle.", "rates": [{"celsius": 300, "log10_per_second": {"r²SCAN+rVV10": 3.2, "HSE06-D3(BJ)": 2.4, "rev-vdW-DF2": 4.6, "RPBE": 5.2, "ωB97M-V on a cluster": -1.0}, "spread_in_decades": 5.6}, {"celsius": 400, "log10_per_second": {"r²SCAN+rVV10": 4.7, "HSE06-D3(BJ)": 4.0, "rev-vdW-DF2": 5.9, "RPBE": 6.3, "ωB97M-V on a cluster": 1.0}, "spread_in_decades": 4.9}, {"celsius": 500, "log10_per_second": {"r²SCAN+rVV10": 5.7, "HSE06-D3(BJ)": 5.2, "rev-vdW-DF2": 6.8, "RPBE": 7.2, "ωB97M-V on a cluster": 2.6}, "spread_in_decades": 4.2}]}]}, "states": {"about": "All of these are r²SCAN+rVV10's, unless a key names another method. An atom's number is its place in the cell, and a bonded neighbour is any atom within about 1.3 times the sum of the covalent radii, which at a saddle can be a mere contact. Energies count from the surface before the step, with any arriving gas far away. An imaginary wavenumber is from DFT's curvature along a direction that the optimiser's model gave, so its size is a lower limit. Stiff vibrations are the harmonic ones above 1300 cm⁻¹, of the atoms around the reacting bonds alone. Bader's charges are left out where their basins were doubtful, and on a slab with covalent bonds between like atoms, where their signs can mislead. Löwdin's are on another scale, and are too positive by the electrons that their orbitals miss, as their mean shows. A slab's gap and edges are those of the whole thin slab at its k-points, surface states and underside included, so they aren't the material's own. Those points omit Γ, so they can overstate even the slab's gap, and serve only to compare states. Where a molecule has no bound empty level, its LUMO is a state of its box. The dipole is the whole cell's, and is positive where its positive end is on top.", "in_order": [{"state": "the surface before the step", "is": "a minimum", "bonded_neighbours_Å": {"Ge11": "Ge23 2.43, Ge27 2.43, Sn12 2.73", "Sn12": "Ge28 2.71, Ge24 2.71, Ge11 2.73"}, "loewdin_charges_e": {"Ge11": 0.16, "Sn12": 0.08, "mean of all atoms": 0.03}, "gap_eV": {"r²SCAN+rVV10": 1.05, "HSE06-D3(BJ)": 1.43}, "band_edges_from_the_vacuum_eV": {"r²SCAN+rVV10": {"highest_filled": -5.06, "lowest_empty": -4.02}, "HSE06-D3(BJ)": {"highest_filled": -5.22, "lowest_empty": -3.79}}, "dipole_e_Å": 0.17}, {"state": "the arriving gas", "is": "a molecule of AsC₄H₁₁", "lengths_Å": {"As159–H173": 1.52}, "stiff_vibrations_per_cm": [2159, 2173], "bonded_neighbours_Å": {"As159": "H174 1.52, H173 1.52, C160 2.01", "H173": "As159 1.52"}, "loewdin_charges_e": {"As159": 0.2, "H173": 0.0, "mean of all atoms": 0.03}, "homo_lumo_gap_eV": {"r²SCAN+rVV10": 5.76, "HSE06-D3(BJ)": 5.99}}, {"state": "the adsorbed complex", "is": "a minimum off the path, the lowest that was found with the gas whole, which may lie at another site", "energy_eV": -1.31, "lengths_Å": {"As159–H173": 1.51, "As159–Ge11": 2.49, "As159–Ge27": 3.68}, "stiff_vibrations_per_cm": [2206, 2239], "bonded_neighbours_Å": {"Ge11": "Ge23 2.46, Ge27 2.46, As159 2.49, Sn12 2.78", "Ge27": "Ge43 2.44, Ge15 2.45, Ge11 2.46, Ge42 2.47", "As159": "H174 1.50, H173 1.51, C160 1.99, Ge11 2.49", "H173": "As159 1.51"}, "loewdin_charges_e": {"Ge11": -0.02, "Ge27": -0.02, "As159": 0.53, "H173": 0.03, "mean of all atoms": 0.03}, "gap_eV": {"r²SCAN+rVV10": 1.7, "HSE06-D3(BJ)": 2.09}, "dipole_e_Å": 0.9}, {"state": "the path's start", "is": "a minimum", "energy_eV": -1.19, "lengths_Å": {"As159–Ge11": 2.5, "H173–Sn12": 3.72, "As159–H173": 1.51}}, {"state": "the saddle", "is": "a saddle", "energy_eV": -0.51, "lengths_Å": {"As159–Ge11": 2.45, "H173–Sn12": 2.16, "As159–H173": 1.72}, "angles_deg": {"H173–As159–Ge11": 85, "As159–H173–Sn12": 120}, "imaginary_wavenumber_per_cm": 598, "stiff_vibrations_per_cm": [2200], "bonded_neighbours_Å": {"Ge11": "Ge27 2.43, Ge23 2.44, As159 2.45, Sn12 2.72", "Sn12": "H173 2.16, Ge24 2.65, Ge28 2.66, Ge11 2.72", "As159": "H174 1.51, H173 1.72, C160 2.05, Ge11 2.45", "H173": "As159 1.72, Sn12 2.16"}, "loewdin_charges_e": {"Ge11": -0.04, "Sn12": 0.09, "As159": 0.32, "H173": 0.02, "mean of all atoms": 0.03}, "gap_eV": {"r²SCAN+rVV10": 1.71, "HSE06-D3(BJ)": 2.08}, "dipole_e_Å": 0.7}, {"state": "the path's end", "is": "a minimum", "energy_eV": -1.65, "lengths_Å": {"As159–Ge11": 2.44, "H173–Sn12": 1.72, "As159–H173": 3.56}, "stiff_vibrations_per_cm": [1843, 2133], "bonded_neighbours_Å": {"Ge11": "As159 2.44, Ge23 2.46, Ge27 2.47, Sn12 2.67", "Sn12": "H173 1.72, Ge28 2.60, Ge24 2.60, Ge11 2.67", "As159": "H174 1.53, C160 2.01, Ge11 2.44", "H173": "Sn12 1.72"}, "loewdin_charges_e": {"Ge11": -0.02, "Sn12": 0.33, "As159": 0.17, "H173": -0.08, "mean of all atoms": 0.03}, "gap_eV": {"r²SCAN+rVV10": 1.78, "HSE06-D3(BJ)": 2.17}, "dipole_e_Å": 0.34}]}, "structures": {"about": "Positions in Å of the reacting groups and the atoms that hold them, with the vacuum along +z. The slab is periodic in its plane, so two bonded atoms may be printed a cell apart. The minima and saddles are r²SCAN+rVV10's.", "the path's start": "Ge11 8.94 8.00 15.22; Sn12 11.62 8.00 15.95; Ge23 8.11 5.98 14.09; Ge24 11.91 6.06 14.12; Ge27 8.11 10.03 14.09; Ge28 11.91 9.95 14.12; As159 8.26 7.95 17.63; C160 6.47 7.88 18.49; C161 5.76 9.17 18.10; H162 4.75 9.17 18.52; H163 6.28 10.04 18.49; H164 5.67 9.28 17.02; C165 5.79 6.63 17.94; H166 4.78 6.55 18.35; H167 5.70 6.65 16.85; H168 6.33 5.72 18.22; C169 6.66 7.78 20.00; H170 5.68 7.75 20.48; H171 7.20 6.88 20.29; H172 7.19 8.65 20.40; H173 8.99 6.80 18.28; H174 8.93 9.09 18.35", "the saddle": "Ge11 8.80 8.02 15.21; Sn12 11.46 7.98 15.79; Ge23 8.10 5.97 14.08; Ge24 11.91 5.99 14.10; Ge27 8.09 10.04 14.07; Ge28 11.91 10.01 14.12; As159 8.64 7.99 17.65; C160 6.83 7.80 18.58; C161 6.06 9.06 18.22; H162 5.04 9.00 18.63; H163 6.53 9.96 18.64; H164 5.97 9.19 17.14; C165 6.17 6.55 18.00; H166 5.18 6.43 18.43; H167 6.05 6.63 16.91; H168 6.75 5.66 18.21; C169 7.05 7.68 20.07; H170 6.09 7.59 20.58; H171 7.64 6.79 20.32; H172 7.57 8.55 20.48; H173 10.33 7.63 17.60; H174 8.91 9.45 17.92", "the path's end": "Ge11 8.67 7.99 15.46; Sn12 11.34 8.00 15.48; Ge23 8.12 6.01 14.12; Ge24 11.93 5.91 14.05; Ge27 8.11 10.00 14.13; Ge28 11.93 10.08 14.05; As159 8.49 7.76 17.87; C160 6.57 8.10 18.36; C161 6.00 9.32 17.65; H162 4.97 9.50 17.97; H163 6.58 10.22 17.87; H164 5.99 9.18 16.56; C165 5.82 6.82 18.02; H166 4.78 6.89 18.35; H167 5.81 6.64 16.94; H168 6.27 5.95 18.50; C169 6.57 8.33 19.87; H170 5.54 8.46 20.22; H171 6.99 7.48 20.41; H172 7.13 9.22 20.15; H173 11.96 8.01 17.09; H174 8.96 9.20 18.07"}, "run_times": ["relaxations with the learned potential PET-MAD and D3(BJ) (158 atoms): 48 s on 8 vCPUs (AMD EPYC).", "r²SCAN+rVV10 relaxation in our DFT code, with the learned potential PET-MAD choosing the steps, 9 runs (158 to 174 atoms): 99 to 979 s each on 16 vCPUs (AMD EPYC, Intel Xeon).", "r²SCAN+rVV10 single point in our DFT code, with a search for lower electronic states, 12 runs (158 to 174 atoms): 179 to 802 s each on 16 vCPUs (AMD EPYC, AMD EPYC 9755, Intel Xeon).", "search for the step's paths with the learned potential PET-MAD and D3(BJ) (174 atoms): 3,507 s on 16 vCPUs (AMD EPYC).", "r²SCAN+rVV10 relaxation of a molecule in our DFT code, with the learned potential PET-MAD choosing the steps (16 atoms): 36 s on 8 vCPUs (AMD EPYC).", "r²SCAN+rVV10 single point of a molecule in our DFT code, with a search for lower electronic states (16 atoms): 24 s on 8 vCPUs (AMD EPYC).", "r²SCAN+rVV10 search for saddles and their ends in our DFT code, with the learned potential PET-MAD choosing the steps (174 atoms): 3,242 s on 16 vCPUs (AMD EPYC).", "search for the lowest product with the learned potential PET-MAD and D3(BJ) (174 atoms): 715 s on 16 vCPUs (AMD EPYC).", "rev-vdW-DF2 single point in our DFT code, with a search for lower electronic states, 2 runs (158 to 174 atoms): 483 to 657 s each on 16 vCPUs (AMD EPYC 9755, Intel Xeon).", "RPBE single point in our DFT code, with a search for lower electronic states, 2 runs (158 to 174 atoms): 321 to 383 s each on 16 vCPUs (AMD EPYC 9755, Intel Xeon).", "HSE06-D3(BJ) single point in our DFT code, with a search for lower electronic states, 2 runs (158 to 174 atoms): 40 to 47 s each on one H100.", "ωB97M-V single point in our DFT code, with a search for lower electronic states (174 atoms): 143 s on one H100.", "rev-vdW-DF2 single point of a molecule in our DFT code, with a search for lower electronic states (16 atoms): 18 s on 8 vCPUs (AMD EPYC).", "RPBE single point of a molecule in our DFT code, with a search for lower electronic states (16 atoms): 15 s on 8 vCPUs (AMD EPYC).", "HSE06-D3(BJ) single point of a molecule in our DFT code, with a search for lower electronic states (16 atoms): 27 s on 8 vCPUs (AMD EPYC).", "rev-vdW-DF2 single points on 3 structures in our DFT code, with a search for lower electronic states (174 atoms): 1,644 s on 16 vCPUs (Intel Xeon).", "RPBE single points on 3 structures in our DFT code, with a search for lower electronic states (174 atoms): 995 s on 16 vCPUs (Intel Xeon).", "HSE06-D3(BJ) single points on 3 structures in our DFT code, with a search for lower electronic states (174 atoms): 135 s on one H100.", "r²SCAN+rVV10 force constants by finite differences in our DFT code, 4 runs (158 to 174 atoms): 1,089 to 4,579 s each on 16 vCPUs (AMD EPYC, AMD EPYC 9755, Intel Xeon).", "r²SCAN+rVV10 force constants by finite differences in our DFT code (16 atoms): 74 s on 8 vCPUs (AMD EPYC).", "single points of a molecule or a capped cluster in HSE06-D3(BJ), ωB97M-V, r²SCAN+rVV10, in a triple-zeta basis, in our DFT code, 2 runs (16 to 21 atoms): 13 to 44 s each on 8 vCPUs (AMD EPYC, AMD EPYC 9755).", "single points of a molecule or a capped cluster in HSE06-D3(BJ), ωB97M-V, r²SCAN+rVV10, in a triple-zeta basis, in our DFT code, 3 runs (37 atoms): 54 to 68 s each on 16 vCPUs (AMD EPYC, Intel Xeon)."]}